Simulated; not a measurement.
{"formula": "LaBiV2O8", "space_group": "I-4m2", "property": "spin–orbit splittings at the band edges", "method": {"name": "r²SCAN with spin–orbit coupling", "program": "dft", "known_error": "In our tests on 11 semiconductors with no atom heavier than tellurium, r²SCAN's split-off energies were typically 5% under the measured ones (in Carrier and Wei, arXiv:cond-mat/0403409), while its gaps are usually too narrow, and its spin splittings have had only one test against measurement (Sakano et al., arXiv:1205.3005)."}, "notes": ["The bands, and so the gap, were made self-consistent with spin–orbit coupling, with no atom moved.", "Coordinates of k are in the reciprocal axes of the conventional cell.", "The remaining notes are on the crystal's structure and ground state.", "With spin–orbit coupling a gap in r²SCAN is usually too narrow, so it needn't be nearer the real one than the gap without."], "structure": {"cell": {"a": 7.389, "c": 6.494}, "sites": [["La", "2a", 0, 0, 0], ["Bi", "2c", 0, 0.5, 0.25], ["V", "2b", 0, 0, 0.5], ["V", "2d", 0, 0.5, 0.75], ["O", "8i", 0.1804, 0, 0.6656], ["O", "8i", 0.323, 0, 0.0799]], "relaxed_in": "r²SCAN", "starting_structure": "a calculated one from the Materials Project"}, "values": {"r²SCAN_gap_without_the_coupling_eV": 3.45, "r²SCAN_gap_with_the_coupling_eV": 3.2, "valence_top_at": "zone-boundary point k = (0.5, 0.5, 0.5)", "conduction_bottom_at": "near k = (0.08, 0.08, 0.56)", "valence_spin_splitting_meV": 23, "conduction_spin_splitting_meV": 58}, "ground_state": {"method": "r²SCAN", "program": "dft", "energy_above_hull_meV_per_atom": 7, "magnetic_order": "none"}, "notes_on_the_results": {"notes": ["Without the coupling, neither edge is a threefold level that lies clear of the other bands, so no split-off energy is given.", "Spins at the valence edge: the band's two branches lie 23 meV apart, with their spins along [0 0 1]. The edge is a valley away from the k-points at which time reversal makes them meet, so it has no linear coefficient. Of such points the band comes nearest to the edge at the zone-boundary point k = (0.5, 0, 0.5), 213 meV lower, near which its branches part by 2αk, with α of 0.15 eV Å along [0 1 0], 0.06 along [1 0 1], and next to nothing at right angles to both.", "Spins at the conduction edge: the band's two branches lie 58 meV apart. The edge is a valley away from the k-points at which time reversal makes them meet, so it has no linear coefficient. Of such points the band comes nearest to the edge at the zone-boundary point k = (0.5, 0, 0.5), 110 meV higher, near which its branches part by 2αk, with α of 0.35 eV Å along [0 1 0], 0.29 along [2 0 −1], and next to nothing at right angles to both.", "The remaining notes are on the crystal's structure and ground state.", "Without spin–orbit coupling, a wide gap in r²SCAN of an oxide of Bi is typically within about 10% of the measured edge of absorption."]}, "run_times": {"this_property": ["r²SCAN+SOC single point with band energies (12 atoms, 45 k-points, with a search for the band edges over many further k-points): 27 s on 16 vCPUs (AMD EPYC)."]}}